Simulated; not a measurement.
{"formula": "Rb2CmF6", "space_group": "P-62m", "property": "refractive index and optical absorption", "method": {"name": "r²SCAN by independent particles, moved to HSE06's gap, without excitons, local fields, phonons or spin–orbit coupling", "program": "dft", "known_error": "In our test on PbTe, whose gap spin–orbit coupling nearly closes, this method falsely made it a solar cell of 28% efficiency."}, "notes": ["The onsets share the error of HSE06's gap. We have no test on such magnets, and in our tests on four magnetic dioxides of actinides HSE06 missed the measured gap by 0.3 eV on average.", "The remaining notes are on the crystal's structure and ground state.", "Nearly all the compounds of Cm from which the hull is built are copies of like elements' compounds, so a missing competing phase is likelier than usual.", "A partly filled 5f shell has several states in r²SCAN, and a calculation can end in one that is up to 0.1 eV per atom above the lowest, with another gap and another ranking of the magnetic orders.", "The ground state's moments on curium are the spins alone, without the orbital moments that spin–orbit coupling brings. The real moments on curium, and their order, may be quite different, or they may vanish.", "r²SCAN puts the filled 5f levels of curium too high and the empty ones too low, so the real gap may be much wider than r²SCAN's, as it was by 1.5 to 2 eV in our tests of three dioxides.", "The ground state's two gaps alone don't show whether spin–orbit coupling has inverted the bands.", "With spin–orbit coupling a gap in r²SCAN is usually too narrow, unless the bands are inverted, so it needn't be nearer the real one than the gap without.", "r²SCAN can choose the wrong magnetic order, or give one to a crystal that really has none."], "caution": "Some of these results are doubtful; see the notes after them.", "values": {"refractive_index_at_long_wavelengths": 1.74, "electronic_permittivity": 3.04, "refractive_index_at_589_nm": 1.4, "refractive_index_at_589_nm_by_polarisation": {"across c": 1.48, "along c": 1.17}, "birefringence_at_long_wavelengths": 0.257, "birefringence_at_589_nm": 0.467, "abbe_number": null, "onset_of_direct_absorption_at_1_per_μm_eV": 1.95, "onset_above_band_gap_eV": 0.05, "onset_of_direct_absorption_at_10_per_μm_eV": 1.99, "direct_absorption_at_589_nm_per_μm": 18, "efficiency_of_an_ideal_solar_cell_0.5_μm_thick_by_direct_absorption_percent": 22.5}, "structure": {"cell": {"a": 6.809, "c": 3.683}, "sites": [["Rb", "2c", "1/3", "2/3", 0], ["Cm", "1b", 0, 0, 0.5], ["F", "3f", 0.2172, 0, 0], ["F", "3g", 0.6736, 0, 0.5]], "relaxed_in": "r²SCAN", "starting_structure": "a guess, made by putting other elements into another crystal's structure, with its cell estimated from like compounds, by learned potentials and a fit to DFT's volumes"}, "ground_state": {"method": "r²SCAN", "program": "dft", "energy_above_hull_meV_per_atom": 31, "magnetic_order": "ferromagnetic", "kind_of_order_is_decided_in_this_method": false}, "notes_on_the_results": {"notes": ["Spin–orbit coupling takes much of r²SCAN's gap, so this spectrum, which lacks it, may be far from the real one.", "Every transition is moved up by 1.67 eV, which makes the least direct gap 1.95 eV, as in HSE06. The band gap in HSE06 is 1.90 eV, and without a phonon or the flip of a spin nothing is absorbed between the two.", "The transition across r²SCAN's least direct gap, at M, is forbidden or nearly so: its Kane energy 2|p|²/m is under 0.01 eV. No transition at that point up to 3.0 eV higher has a mean Kane energy of 1 eV. But absorption is strong just above that gap, so the transition across the least direct gap doesn't describe the edge.", "The polarisations' onsets lie close together: their spread, from where one reaches 1 per μm to where all do, is 0.01 eV.", "Up to 9 eV, the mean ε₂, smoothed by 0.1 eV, has 7 peaks, of which the lowest in energy and the most prominent are 3.4 at 2.1 eV, 0.99 at 3.3 eV, 0.77 at 4.6 eV and 1.1 at 6.6 eV.", "Light of 589 nm lies above the direct gap, so the index there is the real part of a complex one, which we haven't tested and which can change fast with the wavelength. The mean index doesn't rise from 656 nm to 486, where it is 2.23 and 1.73, so it has no Abbe number.", "The mean indices, the absorption, its onsets and the efficiency are from n and k averaged over the three principal polarisations, whose permittivities are the eigenvalues of the complex tensor. The electronic permittivity is the mean of those eigenvalues in the static limit, and so needn't be the mean index squared. At 589 nm the three polarisations have indices of 1.17, 1.40 and 1.64, and coefficients 4πk/λ of 37, 15 and 1.4 per μm. The calculated state has less symmetry than the space group, so the principal polarisations aren't those that the space group singles out, and this spectrum is that of one domain. A figure across c is from ε averaged over that plane. Where the polarisations differ much, a real film or powder can be far from their mean, depending on its grains' size and orientation. Strong transitions at lower photon energies push at least one polarisation's ε₁ near or below zero there. Local fields and those transitions' lifetimes would move and weaken that resonance, so the values at this wavelength are only rough.", "Sunlight (AM1.5G) offers 16.9 mA/cm² above the band gap of 1.90 eV, of which a film 500 nm thick on a mirror, with no reflection at its front, absorbs 15.2. With only the radiative loss of a perfect absorber with that gap, a film's efficiency would be 22.5%. That is as uncertain as the absorption near the edge.", "The shift exceeds the gap that it corrects, so the strength of the absorption near the edge is uncertain. Where that absorption is strong, the index is uncertain too, even at long wavelengths. In a magnet one shift for all transitions is crude, and those within an ion's own shell, which colour many such crystals, are missing. Its magnetic order, with its orbitals, has less symmetry than the given structure, and so adds to any difference between polarisations. Domains, or warmth, would average that part out. With Cm, spin–orbit coupling could lower the edge by anything from almost nothing to about 1.2 eV, and no value from this spectrum is corrected for that. If p, d or f levels of Cm form a band edge, spin–orbit coupling mixes them, which can brighten a weak or forbidden transition, though not one that parity forbids. r²SCAN misplaces the f levels of Cm, so the transitions from or to them are unreliable.", "The order of its orbitals, or a slight distortion, splits polarisations that the given structure makes alike, so the spread of the onsets is unsure, and the birefringence may owe something to that order.", "The remaining notes are on the crystal's structure and ground state.", "The crystal lies 31 meV per atom above another structure of this formula, one built by analogy with a form of Rb₂TbF₆, in space group C2/c.", "The magnetic order is undecided, since the lowest states are too close to rank with confidence.", "A distortion to a lower symmetry strains the crystal by up to 0.8% and shifts atoms by up to 0.05 Å, which is averaged out in the structure that is given."]}, "run_times": {"this_property": ["HSE06 single point with band energies, 2 runs (9 atoms, 54 k-points, bands at 7 k-points, spin-polarised): 1.7 to 1.9 min each on 16 vCPUs.", "PBEsol+U single point, 2 runs (9 atoms, 36 k-points, spin-polarised): 14 to 15 s each on 4 vCPUs (Intel Xeon).", "PBEsol+U search for the lowest filling of the orbitals (9 atoms, 36 k-points, spin-polarised, light settings): 44 s on 4 vCPUs (Intel Xeon).", "r²SCAN single point with independent-particle optics, 2 runs (9 atoms, 240 k-points, spin-polarised): 2.2 min (1 k-point for the optics, 24 empty bands) and 20 min (43 empty bands, k·p interpolation between the k-points) on 4 vCPUs (Intel Xeon).", "Together these used 2.5 vCPU-hours."]}}